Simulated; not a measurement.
{"formula": "PaOSCl", "space_group": "R3m", "property": "relaxed structure and formation energy", "method": {"name": "r²SCAN+rVV10", "program": "dft", "known_error": "On compounds of Pa to Cm in our tests, with or without rVV10, it missed over 50 measured formation enthalpies by 0.07 to 0.08 eV per atom and 147 volumes by 2.2% on average. Its competing phases and elements may have used any of our builds. Put on one zero, their energies agreed within 0.13 meV per atom in nine of ten, but about one magnetic run in fifty ended in another state."}, "notes": ["A learned potential took the relaxation's first steps, and DFT finished it. No distortion of lower symmetry was looked for, except any that an order of spins or orbitals brings, so the crystal may be unstable against one.", "The values with spin–orbit coupling rest on a further run, with no atom moved. All the others leave it out. With Pa to Cm we haven't tested the coupling's effect on the formation energy against measurement, and it can differ much between functionals and between programs.", "The hull is built from a list of measured and predicted phases of these elements, in the same method. Most of those were relaxed by a learned potential and then loosely by DFT, which in a few left the potential's cell as it was.", "In our tests the cohesive energies of Th to Cm missed by up to 1 eV per atom.", "Our list of phases has no other structure of this formula, so none was compared.", "Few compounds of Pa have been made, so a missing competing phase is likelier than usual.", "Protactinium has no stable isotope, so this crystal is radioactive.", "Where empty 5f levels set the gap, that in r²SCAN+rVV10 can be far narrower than a hybrid functional's, and we haven't tested it against measurement.", "With spin–orbit coupling a gap in r²SCAN+rVV10 is usually too narrow, so it needn't be nearer the real one than the gap without."], "values": {"formation_energy_eV_per_atom": -2.647, "energy_above_hull_meV_per_atom": 8, "cohesive_energy_eV_per_atom": 6.17, "band_gap_eV": 1.97, "gap_is_direct": false, "least_direct_gap_eV": 2.08, "density_g_per_cm3": 6.27, "volume_Å3_per_atom": 20.82, "magnetic_order": "none", "formation_energy_with_spin_orbit_eV_per_atom": -2.665, "band_gap_with_spin_orbit_eV": 1.67, "least_direct_gap_with_spin_orbit_eV": 1.83, "dimensions_of_bonding": 2, "is_polar": true, "nearest_neighbours_Å": {"Pa–O": 2.21, "Pa–S": 2.75, "O–Cl": 2.85}, "neighbours": {"Pa": "3 O at 2.21 Å, 3 S at 2.75 Å and 3 Cl at 2.98 Å", "O": "3 Pa at 2.21 Å", "S": "3 Pa at 2.75 Å", "Cl": "3 O at 2.85 Å and 3 Pa at 2.98 Å"}, "shortest_distances_of_other_pairs_Å": {"Pa–Pa": 3.81}, "lowest_mixture_of_other_formulas": [{"formula": "PaO2Cl", "space_group": "Cmcm", "share_of_atoms": 0.4, "formation_energy_eV_per_atom": -3.411, "structure_is_by_analogy": true}, {"formula": "Pa2S5", "space_group": "C2/c", "share_of_atoms": 0.35, "formation_energy_eV_per_atom": -1.776, "structure_is_from": "Alexandria"}, {"formula": "PaOCl3", "space_group": "C2/m", "share_of_atoms": 0.25, "formation_energy_eV_per_atom": -2.676, "structure_is_by_analogy": true}], "energy_above_that_mixture_meV_per_atom": 8}, "structure": {"cell": {"a": 3.815, "c": 19.823}, "sites": [["Pa", "3a", 0, 0, 0], ["O", "3a", 0, 0, 0.3228], ["S", "3a", 0, 0, 0.7499], ["Cl", "3a", 0, 0, 0.565]], "relaxed_in": "r²SCAN+rVV10", "before_relaxation": {"source": "a calculated one from the Alexandria database", "space_group": "R3m", "cell": {"a": 3.838, "c": 21.802}, "sites": [["Pa", "3a", 0, 0, 0], ["O", "3a", 0, 0, 0.3238], ["S", "3a", 0, 0, 0.7424], ["Cl", "3a", 0, 0, 0.5738]]}}, "notes_on_the_results": {"notes": ["Through its 3 O, 3 S and 3 Cl, Pa shares faces with 6 Pa.", "The strongest bonds, judged by their lengths, form layers, and the shortest contact between those is S–Cl at 3.68 Å.", "The formation energy is relative to tetragonal Pa, O₂ molecules, orthorhombic S₈ and Cl₂ molecules.", "No moments survive from a start with parallel spins.", "The band gap is indirect, from a point near k = (0, 0.09, 0.04) to a point near k = (0.34, 0.34, 0). The least direct gap lies at a point near k = (0.08, 0.08, 0). Here k is in the reciprocal axes of the conventional cell."]}, "run_times": {"relaxation_and_ground_state": ["The learned potential PET-MAD, first guess at the structure, which DFT may not use (4 atoms): 11 s on 4 vCPUs (Intel Xeon).", "r²SCAN+rVV10 single point, 2 runs (4 atoms): 8 s (108 k-points, spin-polarised) and 8 s (75 k-points) on 4 vCPUs (Intel Xeon).", "r²SCAN+rVV10 relaxation, 2 runs (4 atoms): 13 s (108 k-points, 8 steps) and 21 s (500 k-points, 2 steps) on 4 vCPUs (Intel Xeon).", "r²SCAN+rVV10 single point with band energies, 3 runs (4 atoms, 108 k-points): from 7 s (bands at 19 k-points) to 11 s (bands at 90 k-points) on 4 vCPUs (Intel Xeon), summing to 26 s.", "r²SCAN+rVV10+SOC single point with band energies (4 atoms, 75 k-points, bands at 13 k-points): 11 s on 4 vCPUs (Intel Xeon).", "r²SCAN+rVV10+SOC single point with band energies (4 atoms, 75 k-points, with a search for the band edges over many further k-points): 5 s on 16 vCPUs (Intel Xeon).", "Together these used 7.9 vCPU-minutes."]}}